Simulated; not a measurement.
{"formula": "C2H2BrN3Zn", "space_group": "P2_1/c", "property": "band gap", "method": {"name": "HSE06, without phonons or spin–orbit coupling, but for the values that name the coupling", "program": "dft", "known_error": "In our tests on ten ionic halides to which it gave 4 to 6 eV, HSE06 was 1.1 to 2.6 eV narrower than the measured band gap."}, "notes": ["HSE06's band edges were sought on its k-mesh, at points where the ground state's bands lie at or near their edges, and where its own levels pointed to a narrower gap. So a place that symmetry doesn't fix is usually taken from those bands, and is only rough.", "Coordinates of k are in the reciprocal axes of the conventional cell."], "structure": {"cell": {"a": 6.256, "b": 9.613, "c": 9.727, "beta": 115.69}, "sites": [["Zn", "4e", 0.2287, 0.0739, 0.1806], ["C", "4e", 0.0402, 0.6793, 0.7732], ["C", "4e", 0.2364, 0.2506, 0.4336], ["N", "4e", 0.0419, 0.5974, 0.6647], ["N", "4e", 0.1309, 0.2239, 0.2834], ["N", "4e", 0.137, 0.1428, 0.9691], ["H", "4e", 0.1589, 0.6667, 0.8928], ["H", "4e", 0.3814, 0.1912, 0.5164], ["Br", "4e", 0.3588, 0.5495, 0.181]], "relaxed_in": "r²SCAN+rVV10", "starting_structure": "a measured one from the Crystallography Open Database"}, "values": {"band_gap_eV": 5.83, "gap_type": "indirect, but nearly direct", "valence_top_at": "Γ", "conduction_bottom_at": "near k = (0, 0.42, 0)", "least_direct_gap_eV": 5.85, "least_direct_gap_at": "near k = (0, 0.42, 0)", "band_gap_with_spin_orbit_eV": 5.76}, "ground_state": {"method": "r²SCAN+rVV10", "program": "dft", "energy_above_hull_meV_per_atom": 115, "band_gap_eV": 4.83, "magnetic_order": "none"}, "notes_on_the_results": {"notes": ["At their nearest, the two edges' k-points lie 0.27 Å⁻¹ apart.", "The gap with spin–orbit coupling is HSE06's, less the 0.07 eV that the coupling takes from the gap in r²SCAN on this structure."]}, "run_times": {"this_property": ["HSE06 single point with band energies (36 atoms, 12 k-points, bands at 10 k-points): 53 s on 16 vCPUs (AMD EPYC).", "r²SCAN single point (36 atoms, 20 k-points): 20 s on 4 vCPUs (AMD EPYC).", "r²SCAN single point (36 atoms, 72 k-points): 12 s on 16 vCPUs (AMD EPYC).", "r²SCAN single point with band energies, 3 runs (36 atoms, 20 k-points): from 9 s (bands at 21 k-points) to 20 s (bands at 72 k-points) on 16 vCPUs (AMD EPYC), summing to 40 s.", "r²SCAN+SOC single point with band energies (36 atoms, 20 k-points, with a search for the band edges over many further k-points): 32 s on 16 vCPUs (AMD EPYC).", "Together these used 38 vCPU-minutes.", "Of these, the runs added for a study of the band edges with spin–orbit coupling (methods run: r²SCAN, r²SCAN+SOC) used 24 vCPU-minutes.", "A calculation may also rest on runs that weren't added for it."]}}